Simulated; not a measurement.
{"formula": "Rb3TaTeSe3", "space_group": "R3m", "property": "effective masses", "method": {"name": "r²SCAN+rVV10 without spin–orbit coupling or phonons, as the bare bands' conductivity masses, averaged over each edge's carriers at 300 K", "program": "The DFT code and BoltzTraP2 26.3.1", "known_error": "In our tests against HSE06 with spin–orbit coupling, r²SCAN's mean masses were 8% off for the electrons of 12 semiconductors and 13% off for the holes of nine, which were mostly too light."}, "notes": ["A carrier's mass is the harmonic mean over directions.", "The distance to the next band is the least at one k-point, among the states within 0.1 eV of the edge.", "Spin–orbit coupling on its heavy atoms can change the masses markedly.", "Coordinates of k are in the reciprocal axes of the conventional cell.", "The remaining notes are on the crystal's structure and ground state.", "The gap in r²SCAN+rVV10 is typically 20 to 30% too narrow, by our tests.", "With spin–orbit coupling a gap in r²SCAN+rVV10 is usually too narrow, so it needn't be nearer the real one than the gap without."], "structure": {"cell": {"a": 11.108, "c": 8.18}, "sites": [["Rb", "9b", 0.1471, 0.8529, 0], ["Ta", "3a", 0, 0, 0.6173], ["Te", "3a", 0, 0, 0.2903], ["Se", "9b", 0.217, 0.783, 0.3864]], "relaxed_in": "r²SCAN+rVV10", "starting_structure": "a calculated one from the Open Quantum Materials Database"}, "values": {"electron_mass_mₑ": 1.3, "electron_masses_by_direction_mₑ": {"in the ab plane": 1.6, "along c": 0.9}, "electron_density_of_states_mass_mₑ": 2.1, "effective_density_of_conduction_states_at_300_K_per_cm3": 7.7e+19, "conduction_bottom_at": "zone-boundary point k = (0, 1, 0.5)", "distance_to_the_next_conduction_band_eV": 0.0, "hole_mass_mₑ": 2.2, "hole_masses_by_direction_mₑ": {"in the ab plane": 2.2, "along c": 2.1}, "hole_density_of_states_mass_mₑ": 2.9, "effective_density_of_valence_states_at_300_K_per_cm3": 1.2e+20, "valence_top_at": "zone-boundary point k = (0, 1, 0.5)", "distance_to_the_next_valence_band_eV": 0.02}, "ground_state": {"method": "r²SCAN+rVV10", "program": "dft", "energy_above_hull_meV_per_atom": 32, "magnetic_order": "none"}, "notes_on_the_results": {"notes": ["Two bands meet at the conduction bottom, to within 5 meV."]}, "run_times": {"this_property": ["r²SCAN+rVV10 single point with band energies (8 atoms, 28 k-points, bands at 32 k-points): 15 s on 4 vCPUs (AMD EPYC).", "r²SCAN+rVV10 single point with band energies, 4 runs (8 atoms, 28 k-points): from 15 s (bands at 101 k-points) to 35 s (bands at 320 k-points) on 16 vCPUs, summing to 1.7 min.", "BoltzTraP2, band interpolation and Boltzmann transport (8 atoms, 5 bands, 250 irreducible k-points): 4 s on 4 vCPUs (AMD EPYC).", "Together these used 29 vCPU-minutes."]}}